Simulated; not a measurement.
{"formula": "Cs3Ag2UBr9", "space_group": "P-3m1", "property": "effective masses", "method": {"name": "r²SCAN+U without spin–orbit coupling or phonons, as the bare bands' conductivity masses, averaged over each edge's carriers at 300 K", "program": "The DFT code and BoltzTraP2 26.3.1", "known_error": "We have no test on magnets or on bands as narrow as its electrons', whose masses depend strongly on the functional and the U, and whose real carriers often hop as small polarons."}, "notes": ["A carrier's mass is the harmonic mean over directions.", "The distance to the next band is the least at one k-point, among the states within 0.1 eV of the edge.", "The masses are averaged over magnetic domains.", "The moments are held in their order, which a real crystal may have lost at 300 K. Another order, even of nearly the same energy, can halve or double a heavy mass.", "These masses can depend strongly on the U, and with the same U two codes differed by a quarter in one of our tests. Real carriers in such a crystal may hop as small polarons, which are left out.", "In reality an actinide's 5f bands are much changed by spin–orbit coupling and by correlation, which are left out, so the figures for any edge that is made of them are only a rough guide.", "The remaining notes are on the crystal's structure and ground state.", "The ground state's moments on uranium are the spins alone, without the orbital moments that spin–orbit coupling brings. The real moments on uranium, and their order, may be quite different, or they may vanish.", "In our tests on UO₂, CeO₂ and CeF₃, the gap in r²SCAN+U was about 1 to 3 eV too narrow (against the measured gaps in Chen and Kaltsoyannis, J. Phys. Chem. C 126, 11426, 2022; Lukens et al., Chemical Science, 2023; and Itoh et al., Journal of Luminescence, 2009).", "With spin–orbit coupling a gap in r²SCAN+U is usually too narrow, so it needn't be nearer the real one than the gap without.", "r²SCAN+U can choose the wrong magnetic order, or give one to a crystal that really has none."], "caution": "Some of these results are doubtful; see the notes after them.", "values": {"electron_mass_mₑ": 9.3, "electron_masses_by_direction_mₑ": {"in the ab plane": 6.8, "along c": 38}, "electron_density_of_states_mass_mₑ": 8.3, "effective_density_of_conduction_states_at_300_K_per_cm3": 6e+20, "distance_to_the_next_conduction_band_of_its_spin_eV": 0.0, "hole_mass_mₑ": 2.8, "hole_masses_by_direction_mₑ": {"in the ab plane": 2.2, "along c": 5.7}, "hole_density_of_states_mass_mₑ": 3.8, "effective_density_of_valence_states_at_300_K_per_cm3": 1.9e+20, "distance_to_the_next_valence_band_of_its_spin_eV": 0.0}, "structure": {"cell": {"a": 7.993, "c": 9.919}, "sites": [["Cs", "1a", 0, 0, 0], ["Cs", "2d", "1/3", "2/3", 0.2886], ["Ag", "2d", "1/3", "2/3", 0.8556], ["U", "1b", 0, 0, 0.5], ["Br", "3e", 0.5, 0, 0], ["Br", "6i", 0.1648, 0.8352, 0.6625]], "relaxed_in": "r²SCAN+U (U = 1 eV on uranium)", "starting_structure": "a calculated one from the Alexandria database"}, "ground_state": {"method": "r²SCAN+U", "program": "dft", "energy_above_hull_meV_per_atom": 27, "magnetic_order": "antiferromagnetic"}, "notes_on_the_results": {"notes": ["The gap of these bands, 0.74 eV, is well under HSE06's, 1.81, so their edges may be other states than the real ones, or have other shapes.", "The magnetic cell is twice as large as the crystal's primitive cell. That folds the bands, so the next band can be the same one, brought from another wavevector.", "The remaining notes are on the crystal's structure and ground state.", "The spins lie 8.0 Å or more apart and hardly couple, so they would be paramagnetic at all but the lowest temperatures.", "The ground state's band edges weren't searched for again with spin–orbit coupling, so its gap with that may be too wide."]}, "run_times": {"this_property": ["r²SCAN+U single point with band energies, 8 runs (30 atoms, 72 k-points, spin-polarised): from 3.7 min (bands at 20 k-points) to 17 min (bands at 268 k-points) on 16 vCPUs (Intel Xeon), summing to 78 min.", "BoltzTraP2, band interpolation and Boltzmann transport (30 atoms, 12 bands, 659 irreducible k-points): 11 s on 4 vCPUs (AMD EPYC).", "Together these used 21 vCPU-hours."]}}